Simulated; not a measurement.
{"formula": "EuSc2Se4", "space_group": "Pnma", "property": "band gap", "method": {"name": "HSE06, without phonons or spin–orbit coupling", "program": "our DFT code", "known_error": "In our tests on three rock-salt chalcogenides of divalent europium, HSE06's gap was 1 to 1.5 eV narrower than the measured one, and we have no test on its other compounds."}, "notes": ["With divalent europium this gap depends on the code: VASP's is usually about 0.3 eV narrower than our DFT code's.", "HSE06 with spin–orbit coupling isn't set up here for magnets.", "The remaining notes are on the crystal's structure and ground state.", "r²SCAN can make the volume of a compound of divalent Eu 5% too small.", "r²SCAN puts europium's filled 4f states too high, so the real gap may be much wider than r²SCAN's.", "r²SCAN can choose the wrong magnetic order, or give one to a crystal that really has none."], "caution": "The crystal's structure or ground state is in some doubt; see the notes after the results.", "structure": {"cell": {"a": 12.142, "b": 3.938, "c": 14.238}, "sites": [["Eu", "4c", 0.2385, 0.25, 0.1688], ["Sc", "4c", 0.0565, 0.25, 0.3889], ["Sc", "4c", 0.0834, 0.25, 0.9037], ["Se", "4c", 0.0916, 0.25, 0.5747], ["Se", "4c", 0.2973, 0.25, 0.8366], ["Se", "4c", 0.3749, 0.25, 0.5308], ["Se", "4c", 0.4696, 0.25, 0.2851]], "relaxed_in": "r²SCAN", "starting_structure": "a calculated one from the Materials Project"}, "values": {"band_gap_eV": 1.48, "gap_type": "direct", "valence_top_at": "Γ", "conduction_bottom_at": "Γ", "least_direct_gap_eV": 1.48, "band_gap_with_spin_orbit_eV": null}, "ground_state": {"method": "r²SCAN", "program": "our DFT code", "energy_above_hull_meV_per_atom": 0, "band_gap_eV": 0.15, "magnetic_order": "antiferromagnetic", "kind_of_order_is_decided_in_this_method": false}, "notes_on_the_results": {"notes": ["The remaining notes are on the crystal's structure and ground state.", "The magnetic order is undecided, since the lowest states are too close to rank with confidence."]}, "run_times": {"this_property": ["Our DFT code, HSE06 single point with band energies (28 atoms, 12 k-points, bands at 7 k-points, spin-polarised): 3.2 min on 32 vCPUs (Intel Xeon)."]}}